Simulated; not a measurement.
{"formula": "SmPdAl", "space_group": "Pnma", "property": "electric field gradients and quadrupole couplings", "method": {"name": "r²SCAN", "program": "our DFT code", "known_error": "In our tests on 74 crystals, 83 quadrupole couplings of various elements lay typically 10% from the measured ones, and within 25% four times in five, though small ones can be far off."}, "notes": ["The gradients are for atoms at rest. Vzz is the tensor's principal value of largest size. A coupling is the size of eQVzz/h, for the isotope's tabulated quadrupole moment Q (Stone, IAEA, INDC(NDS)-0833, 2021).", "The gradient at Pd is what is left of large parts that cancel. In our repeats of gradients over 0.3 × 10²¹ V/m² that passed our other checks, our DFT code's and VASP's sizes differed by over a quarter at 3 of 36 sites of Pd and 12 of 55 of Pt.", "In our tests on five metals of lanthanides with 4f in the core, each relaxed in both codes, our DFT code's and VASP's gradients at atoms other than the lanthanide and Pt differed by up to a quarter, and small ones and their asymmetries by more.", "Any hyperfine field from the 4f moments of Sm is left out.", "The remaining notes are on the crystal's structure and ground state.", "Sm is calculated as trivalent, with its 4f electrons held in the core, so their moment and levels are left out. Its PAW file is pslibrary's, regenerated with an added f projector that was set by agreement with VASP."], "caution": "Some of these results are doubtful; see the notes after them.", "structure": {"cell": {"a": 7.039, "b": 4.503, "c": 7.77}, "sites": [["Sm", "4c", 0.0375, 0.25, 0.1777], ["Pd", "4c", 0.2781, 0.25, 0.8818], ["Al", "4c", 0.1407, 0.25, 0.5636]], "relaxed_in": "r²SCAN", "starting_structure": "a calculated one from the Materials Project"}, "values": {"sites": {"Sm": {"Vzz_1e21_V_per_m2": null}, "Pd": {"Vzz_1e21_V_per_m2": 15.2, "asymmetry": 0.26, "isotope": "105Pd", "quadrupole_coupling_size_MHz": 242, "highest_NQR_line_MHz": 71.6}, "Al": {"Vzz_1e21_V_per_m2": -1.18, "asymmetry": 0.16, "Vzz_axis": "at 54° to its shortest bond (to Pd)", "isotope": "27Al", "quadrupole_coupling_size_MHz": 4.17, "highest_NQR_line_MHz": 1.24}}}, "ground_state": {"method": "r²SCAN", "program": "our DFT code", "energy_above_hull_meV_per_atom": 0, "magnetic_order_without_4f_moments": "none"}, "notes_on_the_results": {"notes": ["In 10²¹ V/m², Vzz comes out as +10.5 (asymmetry 0.05) at Sm. That isn't given as a value, since the 4f electrons are frozen as a round shell, which leaves out their own gradient.", "By Löwdin's projections, Al's p orbital along the axis of Vzz holds 0.86 electrons, and the two across it 0.75 each on average. These counts move charge from anions to cations, so they compare only between sites with like neighbours, and to about 0.03 electron. In our tests an imbalance of under 0.2 electron followed the gradient poorly.", "At Pd, a coarser mesh of k-points may change the gradient by up to a quarter, or by 0.04 × 10²¹ V/m² where it is small.", "The remaining notes are on the crystal's structure and ground state.", "Learned potentials relaxed some other structures of this formula and put them higher, and DFT didn't calculate them, so one may still be lower."]}, "run_times": {"this_property": ["Our DFT code, r²SCAN single point with electric field gradients, 2 runs (12 atoms): 11 s (400 k-points) and 22 s (770 k-points) on 16 vCPUs (AMD EPYC).", "Our DFT code, r²SCAN single point (12 atoms, 400 k-points): 17 s on 16 vCPUs (AMD EPYC).", "Together these used 13 vCPU-minutes."]}}